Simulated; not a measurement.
{"formula": "PbS", "space_group": "Pnma", "property": "surface energy and band edges", "of": {"face": "(0 0 1)", "termination": "S, with Pb at 0.24 Å beneath it as cut"}, "method": {"name": "r²SCAN+rVV10 on a slab", "program": "dft"}, "notes": ["The cut breaks 8.1 Pb–S (2.82 Å) bonds per nm², besides 8.1 Pb–S (3.17 Å) contacts, for the two new faces together.", "The slab is bare and stoichiometric. A learned potential (PET-OMat) chose its cut and starting positions, from which r²SCAN+rVV10 relaxed it.", "The values leave out spin–orbit coupling.", "The remaining notes are on the crystal's structure and ground state.", "Without spin–orbit coupling, the gap in r²SCAN+rVV10 of a compound of Pb, Bi or Po can be far wider than the real one, as it is in PbTe and Bi₂Te₃.", "With spin–orbit coupling a gap in r²SCAN+rVV10 is usually too narrow, so it needn't be nearer the real one than the gap without."], "caution": "Some of these results are doubtful; see the notes after them.", "values": {"surface_energy_J_per_m2": null, "ionisation_energy_eV": null, "electron_affinity_eV": null}, "structure": {"cell": {"a": 11.773, "b": 4.202, "c": 4.236}, "sites": [["Pb", "4c", 0.1254, 0.25, 0.137], ["S", "4c", 0.3566, 0.25, 0.0793]], "relaxed_in": "r²SCAN+rVV10", "starting_structure": "a calculated one from the Materials Project", "slab": {"atoms": 24, "thickness_A": 12.7, "surface_cell": {"a": 4.2, "b": 11.77, "gamma": 90.0}}}, "ground_state": {"method": "r²SCAN+rVV10", "program": "dft", "energy_above_hull_meV_per_atom": 14, "magnetic_order": "none"}, "notes_on_the_results": {"notes": ["More than 3.5 Å below the face, neighbouring atoms move 0.8 Å against each other as the slab relaxes, so it may no longer be a piece of this crystal. So its figures are unreliable, and none is given as a value.", "The remaining notes are on the crystal's structure and ground state.", "Started from a learned potential's guess instead, DFT relaxes the crystal into another form, with space group Fm-3m and 26.22 Å³ per atom, which is 14 meV per atom lower.", "The crystal lies 14 meV per atom above another structure of this formula, a measured one (COD 9013402) in space group Fm-3m."], "on_the_method": {"known_error": "None applies, since it gives no value."}}, "run_times": {"this_property": ["The learned potential PET-OMat, first guess at the structure, which DFT may not use (8 atoms): 7 s on 4 vCPUs (AMD EPYC).", "The learned potential PET-OMat, screening and relaxations of candidate slabs, 3 runs (at most 128 atoms): from 18 s (1 face) to 2.4 min (13 faces) on 16 vCPUs (AMD EPYC), summing to 3.2 min.", "r²SCAN+rVV10 relaxation in a fixed cell (8 atoms, 16 k-points, cell with vacuum, 11 steps): 26 s on 4 vCPUs (AMD EPYC).", "r²SCAN+rVV10 relaxation in a fixed cell, 6 runs (cell with vacuum): from 15 s (16 atoms, 16 k-points, 7 steps) to 43 s (48 atoms, 6 k-points, 9 steps) on 16 vCPUs (AMD EPYC), summing to 3.5 min.", "r²SCAN+rVV10 single point, 6 runs: from 5 s (8 atoms, 75 k-points) to 19 s (16 atoms, 25 k-points, cell with vacuum) on 4 vCPUs (AMD EPYC), summing to 53 s.", "r²SCAN+rVV10 single point, 7 runs (cell with vacuum): from 9 s (24 atoms, 10 k-points) to 28 s (48 atoms, 8 k-points) on 16 vCPUs, summing to 2.0 min.", "r²SCAN+rVV10 single point with band energies, 3 runs (cell with vacuum): from 19 s (16 atoms, 25 k-points, bands at 39 k-points) to 41 s (48 atoms, 8 k-points, bands at 18 k-points) on 16 vCPUs (AMD EPYC), summing to 1.7 min.", "r²SCAN+rVV10 single point with band energies, 2 runs (8 atoms, bands at 1 k-point): 6 s (36 k-points) and 7 s (96 k-points) on 4 vCPUs (AMD EPYC).", "HSE06 single point with band energies (8 atoms, 96 k-points, bands at 9 k-points): 38 s on 16 vCPUs (Intel Xeon).", "HSE06 single point, 3 runs (cell with vacuum): from 21 s (8 atoms, 9 k-points) to 14 min (32 atoms, 6 k-points) on 16 vCPUs (AMD EPYC), summing to 25 min.", "Together these used 9.8 vCPU-hours.", "These runs were for 4 cuts of its faces together."]}}